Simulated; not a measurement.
{"title": "The residual resistivity of Al (fcc) with Ar on sites of Al, 5.8 for each 100 of all its sites", "composition, at.%": {"Al": 94.2, "Ar": 5.8}, "the perfect crystal": "Al (fcc), Fm-3m (225)", "series": ["The residual resistivity of Al (fcc) with Ar on sites of Al", "The residual resistivity of Al (fcc) with defects, about 6 for each 100 of all the crystal's sites", "The residual resistivity of metals with Ar on sites of the host, about 6 for each 100 of all the crystal's sites"], "method": "The Kubo–Greenwood formula, summed by our own script on the levels and velocities of plane-wave PAW DFT in VASP 6.6.1, in r²SCAN, PBEsol and LDA, all on structures that PBEsol relaxed at 400 eV on 2×2×2 k-points. Each method has one self-consistent run on each cell, on 8 other inequivalent k-points, at 400 eV, with a Gaussian smearing of 0.1 eV and the PBE PAW datasets Al and Ar. The runs have no spin, and no moments were tried. A periodic cell conducts perfectly by itself, so each one's conductivity, as a mean over directions, was summed with an added scattering rate η of 0.1 to 0.5 eV (a Lorentzian's half width), and fitted to 1/(ρ + aη) + cη. The result is the cells' mean ρ, and the extrapolation is our own. The atoms are at rest, so it leaves out phonons, as well as grain boundaries, surfaces, spin–orbit coupling and localisation beyond the cell.", "structures found by": "Three supercells of different shapes each had 208 Al sites. In each, 12 random Al atoms were replaced by Ar. Each cell was shaken and relaxed on the learned potential PET-MAD, and PBEsol then relaxed its atoms and its cell. The disorder is frozen in, and wasn't annealed. We didn't calculate whether the crystal would hold so much, or would hold it in this form, so a real film may instead have other defects, clusters or a second phase.", "our tests": "We compared about 680 of our results with about 3 defects for each 100 sites, in PBEsol, with the dilute limit by another method and program, which they needn't match exactly. In hosts with ample carriers, about 530 defects with no spin gave a median of 0.99 times that limit, with four fifths between 0.78 and 1.22 times, and all between 0.3 and 2.5. Another 70 weak scatterers, whose limit is under 5 µΩ·cm, gave 0.8 to 2.3 times, and 34 that were run with spin 0.2 to 1.9. In semimetals and other hosts with few carriers, 46 gave 0.1 to 3.3 times. That leaves out the cases that we call unresolved and ten whose guests lay in another place, and no larger amount was compared. The functionals share these errors, so their spread is no bound on them.", "lab check": "This method narrowly passed its lab check on crystals. r²SCAN (or PBEsol, for three with moments) was off by a factor of 1.32 on average, where our limit for passing is 1.35, against the measured residual resistivities of 21 crystals with 2 to 26% of vacancies or solutes. It gave 0.6 to 1.3 times the measured value, but 3.5 times for one nitride whose perfect crystal is unstable. It put in the right order all ten pairs that differ only in amount, and whose measured values differ by over 20%. None had interstitials or exchanged atoms, and none was of NiAl, TiN, Ru, Mo, Rh or Ir.", "doubts": ["Some of these results are doubtful; see the notes after them."], "results": {"r²SCAN": {"the residual resistivity, in µΩ·cm": 35.9, "the same from each cell alone, µΩ·cm": [42.0, 29.0, 36.7], "the same from η of 0.2 to 0.6 eV, µΩ·cm": 36.8, "states at the Fermi level, per eV and atom": 0.38, "the perfect crystal's states there": 0.41}, "PBEsol": {"the residual resistivity, in µΩ·cm": 33.2, "the same from each cell alone, µΩ·cm": [38.3, 27.4, 34.0], "the same from η of 0.2 to 0.6 eV, µΩ·cm": 33.9, "states at the Fermi level, per eV and atom": 0.41, "the perfect crystal's states there": 0.43}, "LDA": {"the residual resistivity, in µΩ·cm": 32.8, "the same from each cell alone, µΩ·cm": [37.8, 27.1, 33.6], "the same from η of 0.2 to 0.6 eV, µΩ·cm": 33.5, "states at the Fermi level, per eV and atom": 0.41, "the perfect crystal's states there": 0.42}}, "the methods' range, as % of their mean": 9, "the resistivity over the number of defects for each 100 of all the sites, µΩ·cm": {"r²SCAN": 6.2, "PBEsol": 5.8, "LDA": 5.7}, "each element's rough share of the states at the Fermi level within the atoms' spheres, in r²SCAN, %": {"Al": 98, "Ar": 2}, "the relaxed cells, in PBEsol": {"density, g/cm³": 2.49, "the perfect crystal's density, g/cm³": 2.76, "swelling over the perfect crystal with as many sites, % by volume (unsure by 0.5 points or more)": 14.1, "the largest principal strain of any cell against the perfect crystal, at equal volumes, % (unsure by up to 2 points)": 12.0, "rms move of the atoms from their sites, Å": 1.15, "shortest and typical distance from an atom of the first element to the nearest of the second, Å": {"Ar–Ar": [2.78, 3.05], "Ar–Al": [2.75, 3.14], "Al–Al": [2.52, 2.73]}}, "the first cell": {"vectors, Å": [[4.181, -9.836, 10.088], [4.786, -7.605, -12.09], [16.496, 6.204, -0.439]], "atoms, Å": [["Al", 21.52, -3.41, -10.58], ["Al", 21.58, -5.42, -8.59], ["Al", 21.75, -7.29, -6.54], ["Al", 14.78, -4.28, 6.54], ["Al", 21.74, -9.33, -4.53], ["Al", 7.24, -13.52, -4.11], ["Al", 12.69, -7.42, 8.79], ["Al", 23.66, -9.37, -2.5], ["Al", 10.4, 2.52, 0.9], ["Al", 17.48, -3.64, -10.52], ["Al", 19.43, -1.52, -10.67], ["Al", 10.77, -9.36, -8.0], ["Al", 15.1, -6.76, -8.92], ["Al", 17.51, -5.47, -8.4], ["Al", 19.52, -3.45, -8.59], ["Al", 11.14, -11.28, -5.99], ["Al", 13.89, -8.65, -4.32], ["Al", 15.19, -7.01, -6.08], ["Al", 19.61, -5.54, -6.7], ["Al", 21.47, -3.49, -6.56], ["Al", 11.11, -13.36, -3.94], ["Al", 13.04, -11.31, -3.89], ["Al", 15.63, -10.55, -3.48], ["Al", 17.76, -7.52, -6.19], ["Al", 19.9, -7.11, -4.51], ["Al", 11.1, -15.38, -1.95], ["Al", 12.99, -13.38, -1.88], ["Al", 17.63, -12.32, -3.83], ["Al", 18.31, -9.59, -4.2], ["Al", 19.4, -8.47, -1.92], ["Al", 17.53, -10.36, -1.53], ["Al", 21.67, -9.31, -0.52], ["Al", 7.02, -13.48, 0.01], ["Al", 6.97, -7.53, -10.03], ["Al", 8.83, -5.48, -9.98], ["Al", 17.28, -13.04, -1.3], ["Al", 7.01, -9.54, -8.1], ["Al", 8.87, -7.4, -7.92], ["Al", 13.11, -4.85, -9.29], ["Al", 14.95, -2.65, -9.37], ["Al", 17.46, -1.57, -8.74], ["Al", 19.39, 0.5, -8.55], ["Al", 7.16, -11.47, -6.08], ["Al", 9.0, -9.39, -5.94], ["Al", 15.22, -4.53, -7.19], ["Al", 17.58, -3.27, -6.6], ["Al", 19.48, -1.45, -6.62], ["Al", 9.19, -11.38, -4.0], ["Al", 11.13, -9.22, -4.09], ["Al", 14.81, -6.2, -3.43], ["Al", 16.78, -5.05, -4.88], ["Al", 19.43, -3.9, -4.57], ["Al", 9.02, -13.38, -1.99], ["Al", 11.07, -11.39, -1.88], ["Al", 12.76, -9.28, -1.86], ["Al", 17.34, -7.19, -3.28], ["Al", 19.45, -5.62, -2.33], ["Al", 20.76, -2.97, -2.33], ["Al", 9.1, -15.41, 0.01], ["Al", 11.04, -13.34, 0.14], ["Al", 15.32, -8.46, -1.87], ["Al", 21.35, -5.49, -0.42], ["Al", 19.58, -9.69, 1.18], ["Al", 21.4, -7.5, 1.55], ["Al", 4.96, -7.59, -8.11], ["Al", 6.89, -5.48, -7.91], ["Al", 6.85, -7.68, -5.93], ["Al", 8.65, -5.6, -5.76], ["Al", 13.04, -3.02, -7.15], ["Al", 15.3, -1.67, -6.64], ["Al", 17.24, 0.3, -6.64], ["Al", 8.76, -7.62, -3.88], ["Al", 10.61, -5.49, -3.89], ["Al", 13.49, -4.35, -4.85], ["Al", 15.48, -2.71, -3.86], ["Al", 21.75, -7.38, -2.49], ["Al", 8.9, -9.56, -1.9], ["Al", 10.72, -7.49, -1.93], ["Al", 12.61, -5.48, -2.11], ["Al", 14.89, -6.0, -0.78], ["Al", 16.98, -4.51, -2.19], ["Al", 8.89, -11.48, 0.09], ["Al", 10.89, -9.55, 0.21], ["Al", 12.71, -7.44, 0.16], ["Al", 15.19, -5.02, 1.63], ["Al", 19.17, -3.73, -0.36], ["Al", 8.96, -13.49, 2.13], ["Al", 10.92, -11.49, 2.24], ["Al", 12.65, -9.41, 2.46], ["Al", 14.31, -7.4, 2.37], ["Al", 19.46, -5.57, 1.66], ["Al", 4.78, -9.71, 2.09], ["Al", 14.72, -9.09, 4.7], ["Al", 19.26, -7.75, 3.4], ["Al", 21.32, -5.59, 3.67], ["Al", 4.81, -5.65, -5.93], ["Al", 6.79, -3.56, -5.85], ["Al", 8.7, -1.4, -5.55], ["Al", 4.85, -7.77, -4.11], ["Al", 6.68, -5.64, -3.84], ["Al", 8.62, -3.51, -3.73], ["Al", 11.04, -2.89, -4.78], ["Al", 12.81, -0.91, -5.21], ["Al", 17.09, 2.16, -4.51], ["Al", 6.72, -7.67, -1.94], ["Al", 8.64, -5.54, -1.82], ["Al", 10.72, -3.57, -1.69], ["Al", 12.93, -2.47, -2.86], ["Al", 15.23, 0.06, -4.51], ["Al", 6.72, -9.64, 0.01], ["Al", 8.68, -7.63, 0.13], ["Al", 10.58, -5.65, 0.13], ["Al", 12.86, -4.23, 0.38], ["Al", 14.93, -3.2, -1.11], ["Al", 6.84, -11.64, 2.11], ["Al", 8.76, -9.59, 2.14], ["Al", 10.65, -7.5, 2.17], ["Al", 12.85, -5.05, 3.0], ["Al", 17.35, -3.62, 1.53], ["Al", 19.11, -1.57, 1.65], ["Al", 8.8, -11.59, 4.2], ["Al", 10.59, -9.48, 4.29], ["Al", 12.42, -7.28, 4.39], ["Al", 17.32, -5.69, 3.42], ["Al", 19.21, -3.6, 3.61], ["Al", 17.22, -7.9, 5.29], ["Al", 19.23, -5.75, 5.52], ["Al", 4.59, -9.79, 6.09], ["Al", 2.68, -3.88, -5.95], ["Al", 4.67, -3.73, -3.9], ["Al", 6.62, -1.54, -3.71], ["Al", 12.55, -9.07, 6.38], ["Al", 4.62, -5.76, -1.93], ["Al", 6.63, -3.57, -1.8], ["Al", 12.96, 0.23, -2.59], ["Al", 15.06, 2.0, -2.55], ["Al", 16.89, 4.2, -2.47], ["Al", 4.57, -7.62, 0.18], ["Al", 6.6, -5.65, 0.07], ["Al", 8.65, -3.43, 0.22], ["Al", 12.65, -1.62, -0.29], ["Al", 14.65, 0.27, -0.37], ["Al", 16.82, 2.19, -0.47], ["Al", 6.64, -7.66, 2.09], ["Al", 8.51, -5.57, 2.1], ["Al", 10.66, -3.81, 2.1], ["Al", 15.12, -1.96, 1.29], ["Al", 16.78, 0.23, 1.59], ["Al", 6.69, -9.69, 4.16], ["Al", 8.52, -7.63, 4.16], ["Al", 10.32, -5.57, 4.15], ["Al", 14.88, -3.5, 3.82], ["Al", 16.97, -1.71, 3.56], ["Al", 18.9, 0.32, 3.58], ["Al", 6.72, -11.72, 6.17], ["Al", 8.64, -9.59, 6.25], ["Al", 10.49, -7.35, 6.32], ["Al", 15.01, -6.2, 4.69], ["Al", 17.17, -3.74, 5.49], ["Al", 19.01, -1.68, 5.59], ["Al", 14.94, -7.46, 7.16], ["Al", 17.14, -5.84, 7.27], ["Al", 18.97, -3.74, 7.61], ["Al", 2.52, -3.9, -1.95], ["Al", 4.51, -1.75, -1.85], ["Al", 6.5, 0.49, -1.64], ["Al", 4.48, -3.8, 0.07], ["Al", 6.55, -1.59, 0.21], ["Al", 8.38, 0.53, 0.86], ["Al", 12.58, 2.23, -0.72], ["Al", 14.69, 4.08, -0.54], ["Al", 4.51, -5.71, 2.07], ["Al", 6.48, -3.64, 2.11], ["Al", 10.36, -1.28, 1.35], ["Al", 12.48, 0.48, 1.5], ["Al", 14.74, 2.15, 1.59], ["Al", 4.6, -7.73, 4.09], ["Al", 6.54, -5.59, 4.09], ["Al", 12.77, -2.09, 2.62], ["Al", 14.59, -0.04, 3.44], ["Al", 6.55, -7.68, 6.13], ["Al", 8.42, -5.55, 6.16], ["Al", 15.01, -1.65, 5.66], ["Al", 6.54, -9.72, 8.15], ["Al", 8.45, -7.66, 8.22], ["Al", 15.11, -13.21, -3.67], ["Al", 2.34, -1.9, 0.01], ["Al", 4.3, 0.21, 0.12], ["Al", 11.08, -5.08, -11.53], ["Al", 2.32, -3.99, 1.91], ["Al", 4.24, -1.84, 2.02], ["Al", 10.9, -7.29, -9.8], ["Al", 4.28, -3.83, 4.04], ["Al", 4.47, -5.79, 6.04], ["Al", 4.44, -7.83, 8.08], ["Al", 0.25, -0.03, -0.03], ["Ar", 20.52, -11.61, -2.46], ["Ar", 12.0, -6.6, -6.66], ["Ar", 14.36, -11.36, 0.08], ["Ar", 17.46, -7.32, 0.37], ["Ar", 16.32, -9.84, 1.75], ["Ar", 10.04, -3.6, -7.85], ["Ar", 6.17, -10.82, -3.18], ["Ar", 18.33, -0.82, -3.83], ["Ar", 17.58, -1.01, -1.17], ["Ar", 9.85, -0.71, -1.84], ["Ar", 8.95, -2.1, 4.41], ["Ar", 11.52, -3.1, 5.55]]}, "notes_on_the_results": {"doubts": ["In the relaxation up to 61% of a cell's atoms on sites moved by over 0.6 Å, so the lattice has partly rebuilt itself, and the name says only how it began.", "A cell changed its shape by 12%, which a film's surroundings might not allow."]}, "run_times": ["relaxations with the learned potential PET-MAD, and not DFT, 4 runs (208 atoms): 49 to 322 s each on 4 vCPUs (AMD EPYC).", "PBEsol relaxation, in VASP, 6 runs (208 atoms): 243 to 2,716 s each on 32 vCPUs (AMD EPYC, Intel Xeon).", "r²SCAN single point with optical matrix elements, in VASP, 6 runs (208 atoms): 614 to 2,270 s each on 32 vCPUs (AMD EPYC).", "PBEsol single point with optical matrix elements, in VASP, 6 runs (208 atoms): 307 to 1,025 s each on 32 vCPUs (AMD EPYC, Intel Xeon).", "LDA single point with optical matrix elements, in VASP, 6 runs (208 atoms): 200 to 2,167 s each on 32 vCPUs (AMD EPYC, Intel Xeon)."]}